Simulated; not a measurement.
{"formula": "Ba2MgAu7", "space_group": "P-4m2", "property": "plasma frequency and Fermi velocity", "method": {"name": "r²SCAN", "program": "The DFT code and BoltzTraP2 26.3.1", "known_error": "In our tests on 28 metals, its plasma frequencies missed the measured ones by 13% in the median and were mostly too high, most of all in the magnets Fe and FeSn, at 1.7 and 2.6 times the measured."}, "notes": ["BoltzTraP2 interpolated the bands from 216 irreducible k-points. The sums over the Fermi surface are at 300 K, without spin–orbit coupling. The plasma frequency is Drude's, unscreened. All electrons are taken to have one mean free path λ, which isn't calculated. Correlations that make electrons heavier are left out."], "structure": {"cell": {"a": 4.461, "c": 12.217}, "sites": [["Ba", "2g", 0, 0.5, 0.2655], ["Mg", "1a", 0, 0, 0], ["Au", "1b", 0.5, 0.5, 0], ["Au", "1c", 0.5, 0.5, 0.5], ["Au", "1d", 0, 0, 0.5], ["Au", "2g", 0, 0.5, 0.64], ["Au", "2g", 0, 0.5, 0.8623]], "relaxed_in": "r²SCAN", "starting_structure": "a calculated one from the Alexandria database"}, "values": {"plasma_frequency_eV": 4.29, "rms_fermi_velocity_1e5_m_per_s": 6.41, "resistivity_times_mean_free_path_1e-16_ohm_m2": 18.6, "lowest_plasma_frequency_eV": 4.15, "highest_plasma_frequency_eV": 4.36, "resistivity_times_mean_free_path_along_best_axis_1e-16_ohm_m2": 18.6, "resistivity_times_mean_free_path_along_worst_axis_1e-16_ohm_m2": 18.7}, "ground_state": {"method": "r²SCAN", "program": "dft", "energy_above_hull_meV_per_atom": 82, "magnetic_order": "none"}, "notes_on_the_results": {"notes": ["The plasma frequency is 4.36 eV in the ab plane and 4.15 along c, with a root mean square of 4.29. On their own k-mesh, these sums have 0.42 states per eV and atom at the Fermi level.", "The resistivity times λ is 18.6 × 10⁻¹⁶ Ω m² in the ab plane and 18.7 along c, with a harmonic mean of 18.6."]}, "run_times": {"this_property": ["r²SCAN single point with band energies (10 atoms, 196 k-points, bands at 44 k-points): 49 s on 4 vCPUs (Intel Xeon).", "r²SCAN single point with band energies, 4 runs (10 atoms, 196 k-points): from 34 s (bands at 98 k-points) to 72 s (bands at 320 k-points) on 16 vCPUs (Intel Xeon), summing to 3.8 min.", "BoltzTraP2, band interpolation and Boltzmann transport, 3 runs (10 atoms, 8 bands): from 12 s (216 irreducible k-points) to 14 s (98 irreducible k-points) on 4 vCPUs (AMD EPYC), summing to 40 s.", "Together these used 66 vCPU-minutes."]}}